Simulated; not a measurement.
{"material": "amorphous Hf₄₀Zr₄₀Ba₂₀ oxide", "nominal_atomic_percent": {"Ba": 7.14, "Hf": 14.29, "O": 64.29, "Zr": 14.29}, "how_its_cells_were_made": "The learned potential PET-MAD-S 1.6 cooled 6 melts of about 98 atoms (starting temperature 4300 to 4500 K) at 96 to 99 K/ps, with its pressure corrected to DFT's, to 45% of their starting temperature, and then to 300 K in a few ps. VASP, in r²SCAN+rVV10 without spin, then relaxed each glass's atoms and volume at 0 K. Springs kept the hot anions from pairing. So fast a quench leaves more disorder than a real glass has, and the composition may really crystallise or unmix.", "cell": "Number 3 of 6. One cell's values scatter about the glass's.", "atoms_in_the_cell": {"Ba": 7, "Hf": 14, "O": 63, "Zr": 14}, "structure": {"method": "A learned potential's quench, last relaxed in r²SCAN+rVV10 by our DFT code.", "cubic_cell_side_angstrom": 11.259, "positions_angstrom": {"Ba": [[3.89, 8.87, 5.36], [0.79, 8.63, 9.21], [1.33, 1.27, 10.61], [9.87, 3.19, 5.69], [6.37, 1.42, 6.67], [6.3, 3.47, 2.84], [1.98, 8.31, 1.99]], "Hf": [[10.11, 4.68, 9.17], [9.08, 1.73, 0.85], [8.4, 6.88, 0.81], [8.7, 6.34, 3.96], [1.99, 4.24, 3.56], [9.57, 7.18, 7.05], [5.12, 6.54, 0.11], [7.56, 4.03, 10.79], [4.41, 4.76, 5.92], [7.51, 9.25, 5.74], [3.73, 0.34, 2.31], [1.01, 6.73, 5.34], [1.89, 4.21, 7.52], [8.71, 10.99, 3.37]], "O": [[9.46, 9.29, 4.44], [8.71, 1.22, 7.51], [2.32, 2.14, 3.35], [6.43, 4.17, 9.07], [6.66, 5.4, 0.77], [6.23, 9.58, 7.31], [0.06, 10.84, 7.26], [6.16, 8.89, 4.27], [3.87, 9.69, 2.9], [7.9, 7.16, 5.67], [1.73, 11.24, 1.84], [5.38, 10.08, 9.97], [4.86, 1.31, 9.1], [5.2, 6.52, 6.68], [1.53, 0.08, 4.76], [4.64, 7.48, 1.73], [2.5, 3.36, 9.6], [1.19, 4.47, 5.56], [6.79, 8.01, 0.04], [3.93, 1.32, 0.54], [4.59, 1.1, 4.03], [10.06, 11.25, 1.66], [8.74, 3.7, 1.29], [5.57, 10.88, 1.55], [5.47, 6.86, 9.31], [3.2, 2.98, 6.37], [9.16, 9.28, 7.04], [0.03, 3.42, 3.35], [6.2, 4.07, 6.17], [8.81, 4.97, 7.48], [1.7, 4.55, 1.52], [10.32, 6.2, 5.3], [3.37, 8.65, 7.99], [8.69, 5.67, 10.43], [4.2, 4.66, 11.15], [0.11, 3.55, 8.03], [0.18, 8.1, 6.7], [3.85, 0.04, 6.64], [7.8, 7.26, 8.22], [11.04, 2.26, 1.15], [10.39, 0.54, 4.29], [8.08, 1.5, 2.57], [2.72, 6.21, 6.43], [8.18, 4.55, 4.14], [1.83, 5.8, 8.8], [6.13, 2.64, 11.18], [10.54, 6.56, 8.65], [9.14, 2.99, 10.12], [2.41, 10.62, 9.56], [1.27, 8.63, 4.52], [8.33, 9.72, 9.53], [7.81, 0.48, 11.14], [7.54, 11.12, 5.01], [7.93, 9.74, 1.94], [3.97, 4.47, 4.02], [3.07, 6.93, 10.67], [7.46, 7.2, 2.61], [0.08, 4.79, 10.85], [4.08, 4.59, 8.07], [10.47, 10.99, 10.16], [9.84, 6.07, 2.16], [9.84, 8.18, 0.27], [1.63, 6.23, 3.53]], "Zr": [[10.76, 4.33, 1.57], [5.74, 0.58, 11.07], [2.16, 5.05, 10.8], [9.12, 10.02, 0.19], [4.6, 3.25, 9.69], [3.05, 1.26, 5.26], [6.84, 5.56, 7.61], [3.66, 6.73, 8.33], [6.72, 8.67, 9.16], [0.51, 1.17, 2.91], [9.58, 10.98, 8.27], [11.21, 9.94, 5.44], [5.97, 8.92, 2.32], [3.97, 10.57, 8.54]]}}, "density": {"method": "The volume that VASP's r²SCAN+rVV10 gave after the learned potential's quench.", "known_error": "It was 4% from the measured density (root mean square) in 45 oxide glasses and dense films.", "g_per_cm3": 6.68}, "thermal_conductivity": {"method": "Calculated by the harmonic theory of Allen and Feldman, in r²SCAN+rVV10 without spin, by our plane-wave PAW DFT code. That relaxed the cell's atoms again at its volume, to 0.003 eV/Å, and found its force constants by perturbation theory, at 500 eV and Γ. They were interpolated to 4×4×4 wavevectors, with the long-ranged forces of the Born charges. A mode's diffusivity sums its couplings to the others by the heat flux, and we gave that sum's delta function a Gaussian's standard deviation of 1.1 meV, which is four spacings of the lower half of the modes. The modes have Bose–Einstein statistics, and the structure is frozen at every temperature. Anharmonicity, the long free paths of sound waves, any electrons' heat and a film's interfaces are left out.", "known_error": "It usually reads low, and it failed its check on films. For about 55 bulk oxide glasses at room temperature, it gave a median 0.8 of the measured value, and 0.65 to 1.1 for eight in ten. About a quarter of those were measured as diffusivities, which we multiplied by our own heat capacities. For 19 oxide and nitride films the median was 0.8 too, but that range was 0.5 to 1.6, and it predicted the changes between one laboratory's films no better than assuming none. In–Zn and In–Ga–Zn oxides read 0.45 to 0.75, and no oxide of Hf or Zr could be checked. Other temperatures are nearly unchecked, and the cold values can be much lower still, as Si₃N₄'s was at 100 K.", "at_300_k_w_per_m_k": 0.674, "along_x_y_and_z_at_300_k_w_per_m_k": [0.685, 0.645, 0.691], "by_temperature_w_per_m_k": {"100 K": 0.34, "150 K": 0.465, "200 K": 0.559, "250 K": 0.626, "300 K": 0.674, "400 K": 0.733, "500 K": 0.765, "600 K": 0.784}}, "dielectric_response": {"method": "Perturbation theory in r²SCAN+rVV10 by our DFT code, on a shifted 2×2×2 mesh, with the ions' part from the harmonic modes at Γ. One soft mode can dominate that part in a cell.", "known_error": "These weren't themselves checked against measurements. In 356 oxide cells both constants were a median 2% above those of a method in VASP, whose static constant erred by about 25% against measured oxides. That one was 1.6 to 1.8 times too high for five of nine films with much La or Zr, and only 0.4 to 0.6 of the four highest measured constants, those of Nb₂O₅, SrTa₂O₆, LaLuO₃ and a bismuth borate.", "electronic_dielectric_constant": 4.02, "static_dielectric_constant": 18.3, "mean_born_charges_e": {"Ba": 2.85, "Hf": 4.69, "O": -2.44, "Zr": 4.87}}, "run_times": ["r²SCAN+rVV10 relaxation, perturbation theory with a field and Allen–Feldman sums in our DFT code (98 atoms): 864 s on 16 vCPUs (AMD EPYC)."]}